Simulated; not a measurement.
{"formula": "Li5IrO6", "space_group": "C2/m", "property": "relaxed structure and formation energy", "method": {"name": "r²SCAN", "program": "The DFT code, and the DFT code for spin–orbit coupling, in r²SCAN's locally collinear form", "known_error": "On oxides and halides in our tests, it missed measured formation enthalpies by 0.07 eV per atom and volumes by 1% on average. Its competing phases and elements may have used any of our builds. Put on one zero, their energies agreed within 0.13 meV per atom in nine of ten, but about one magnetic run in fifty ended in another state."}, "notes": ["A learned potential took the relaxation's first steps, and DFT finished it. No distortion of lower symmetry was looked for, except any that an order of spins or orbitals brings, so the crystal may be unstable against one.", "The values with spin–orbit coupling rest on a further run, with no atom moved and the spins started along c. All the others leave it out.", "The hull is built from a list of measured and predicted phases of these elements, in the same method. Most of those were relaxed by a learned potential and then loosely by DFT, which in a few left the potential's cell as it was.", "In our tests the cohesive energies of 22 transition metals missed by 0.4 eV per atom on average, and a compound carries its elements' errors in proportion.", "The states at the Fermi level are averaged over about 0.1 eV.", "A label such as Li1 counts that element's sites, in the structure's order.", "The formation energy is relative to bcc Li, fcc Ir and O₂ molecules.", "Our list of phases has no other structure of this formula, so none was compared.", "Without a U, r²SCAN can turn an insulating oxide or halide with moments into a metal.", "The magnetic orders were compared without spin–orbit coupling, which is strong on Ir, and can change which is lowest.", "r²SCAN can give a metal moments that are too large, or that the real one lacks, and can choose the wrong order."], "structure": {"cell": {"a": 5.027, "b": 8.701, "c": 4.977, "beta": 109.99}, "sites": [["Li", "2a", 0, 0, 0], ["Li", "4g", 0, 0.3212, 0], ["Li", "4h", 0, 0.1678, 0.5], ["Ir", "2d", 0, 0.5, 0.5], ["O", "4i", 0.2709, 0, 0.732], ["O", "8j", 0.234, 0.345, 0.7373]], "relaxed_in": "r²SCAN", "before_relaxation": {"source": "a calculated one from the Alexandria database", "space_group": "C2/m", "cell": {"a": 5.115, "b": 8.845, "c": 5.068, "beta": 110.15}, "sites": [["Li", "2a", 0, 0, 0], ["Li", "4g", 0, 0.3228, 0], ["Li", "4h", 0, 0.1676, 0.5], ["Ir", "2d", 0, 0.5, 0.5], ["O", "4i", 0.271, 0, 0.7311], ["O", "8j", 0.2339, 0.3452, 0.7371]]}}, "values": {"formation_energy_eV_per_atom": -1.667, "energy_above_hull_meV_per_atom": 0, "cohesive_energy_eV_per_atom": 4.34, "band_gap_eV": 0.0, "states_at_fermi_level_per_eV_per_atom": 0.32, "unenhanced_sommerfeld_coefficient_mJ_per_K2_per_mol_of_atoms": 0.75, "density_g_per_cm3": 5.24, "volume_Å3_per_atom": 8.52, "magnetic_order": "ferromagnetic", "kind_of_order_is_decided_in_this_method": true, "net_moment_μB_per_formula_unit": 2.0, "formation_energy_with_spin_orbit_eV_per_atom": -1.676, "band_gap_with_spin_orbit_eV": 0.0, "states_at_fermi_level_with_spin_orbit_per_eV_per_atom": 0.32, "dimensions_of_bonding": 3, "is_polar": false, "nearest_neighbours_Å": {"Ir–O": 1.89, "Li–O": 2.03}, "neighbours": {"Li1": "6 O (4 at 2.03 and 2 at 2.21 Å) [LiO₆ octahedron, angles 83 to 97°]", "Li2": "6 O (2 at 2.05, 2 at 2.10 and 2 at 2.12 Å) [LiO₆ octahedron, angles 80 to 95°]", "Li3": "6 O (2 at 2.05, 2 at 2.06 and 2 at 2.07 Å) [LiO₆ octahedron, angles 81 to 94°]", "Ir": "6 O (2 at 1.89 and 4 at 1.91 Å) [IrO₆ octahedron]", "O1": "1 Ir at 1.89 Å and 5 Li (2 at 2.06, 2 at 2.12 and 1 at 2.21 Å)", "O2": "1 Ir at 1.91 Å and 5 Li at 2.03 to 2.10 Å"}, "shortest_distances_of_other_pairs_Å": {"Li–Li": 2.8, "Li–Ir": 2.87}, "lowest_mixture_of_other_formulas": [{"formula": "Li4IrO5", "space_group": "P-1", "share_of_atoms": 0.833, "formation_energy_eV_per_atom": -1.69, "structure_is_by_analogy": true}, {"formula": "Li2O2", "space_group": "P6_3/mmc", "share_of_atoms": 0.167, "formation_energy_eV_per_atom": -1.528, "structure_is_from": "the Materials Project"}], "energy_above_that_mixture_meV_per_atom": -4}, "notes_on_the_results": {"notes": ["Through their 6 O, Li1 and Li2 each share edges with 10 Li and 2 Ir, and corners with 4 Li (Li–O–Li 170 to 173°) and 2 Ir. Through its 6 O, Li3 shares edges with 9 Li and 3 Ir, and corners with 6 Li (Li–O–Li 170 to 173°). Through its 6 O, Ir shares edges with 12 Li, and corners with 6 Li.", "The relaxed crystal is itself among the listed phases, one from Alexandria.", "The spins' common axis was held where it started, and another may be lower in energy.", "With spin–orbit coupling, Ir's spin density can point many ways within each atom, and r²SCAN has no unique form for that. The run with it takes the locally collinear form, which follows the spin's direction at each point. The gap and Ir's spin can depend strongly on that choice, and on the code. The projected form, which is the DFT code's default and takes only the spin along one axis, tends to give narrower gaps, and the multicollinear form wider ones. None is known to be the most accurate. We haven't tested this form's energies or densities of states against another code."]}, "run_times": {"relaxation_and_ground_state": ["The learned potential PET-MAD, first guess at the structure, which DFT may not use (12 atoms): 11 s on 4 vCPUs (Intel Xeon).", "r²SCAN single point, 5 runs (12 atoms): from 4 s (100 k-points, spin-polarised) to 7 s (192 k-points, spin-polarised, light settings) on 4 vCPUs, summing to 32 s.", "r²SCAN single point, 12 runs (spin-polarised): from 4 s (24 atoms, 96 k-points, light settings) to 2.1 min (48 atoms, 320 k-points) on 16 vCPUs, summing to 5.6 min.", "r²SCAN relaxation, 4 runs (spin-polarised): from 11 s (12 atoms, 448 k-points, 5 steps) to 2.7 min (48 atoms, 112 k-points, 5 steps) on 16 vCPUs, summing to 3.4 min.", "r²SCAN single point with band energies, 3 runs (12 atoms, 1,280 k-points, spin-polarised): from 9 s (bands at 60 k-points) to 21 s (bands at 34 k-points) on 16 vCPUs, summing to 44 s.", "r²SCAN single point (12 atoms, 6×6×6 k-mesh, with the density of states on a finer mesh, spin-polarised): 52 s on 4 vCPUs (Intel Xeon).", "r²SCAN+SOC single point (12 atoms, 6×6×6 k-mesh, with the density of states on a finer mesh): 3.5 min on 4 vCPUs (Intel Xeon).", "Together these used 2.9 vCPU-hours."]}}